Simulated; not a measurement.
{"title": "AsH₃(g) → AsH₂* + H*, at a threefold atom at the trench's edge and the dimer atom that it bears (bare In and bare As) on InAs(001)-β2(2×4)", "sort": "dissociative adsorption", "process": "epitaxy on InAs from the vapour, or its doping, pretreatment or contamination", "equation": "AsH₃(g) → AsH₂* + H*", "surface": "InAs(001)-β2(2×4): two As dimers on top and one in a trench. It is clean. The site is a threefold atom at the trench's edge and the dimer atom that it bears (In and As), which are bare. In the equation, * marks a group on the surface.", "molecules": ["arsine"], "series": [{"series": "dissociative adsorption, as the crystal changes (reaction: AsH₃(g) → AsH₂* + H*; face: (001)-β2(2×4); cover of the other sites: none; site: a threefold atom at the trench's edge and the dimer atom that it bears)", "what_changes": "the crystal", "here": "InAs, at a threefold atom at the trench's edge and the dimer atom that it bears (bare In and bare As)"}, {"series": "dissociative adsorption, as the site changes (reaction: AsH₃(g) → AsH₂* + H*; crystal: InAs; face: (001)-β2(2×4); cover of the other sites: none)", "what_changes": "the site", "here": "at a threefold atom at the trench's edge and the dimer atom that it bears (bare In and bare As)"}, {"series": "dissociative adsorption, as the reaction changes (crystal: InAs; face: (001)-β2(2×4); cover of the other sites: none; at a threefold atom at the trench's edge and the dimer atom that it bears (bare In and bare As))", "what_changes": "the reaction", "here": "AsH₃(g) → AsH₂* + H*"}], "method": {"slab": "The slab has 7 atomic layers, and was built at the bulk's r²SCAN+rVV10 lattice constants. Its lowest two layers are held, as is the underside's ending of H on three dangling bonds in four. The top's reconstruction and cover were chosen, and weren't tested against others. For this record DFT relaxed all but the 56 held atoms of the slab's 124 (In₄₄As₅₆H₂₄), in a periodic cell of 17.20 by 17.20 Å at 90° (2.96 nm²) that is 25 Å high.", "dft": "Plane-wave PAW DFT in our DFT code, with a cutoff of 510 eV (around which the plane waves fade out), the single k-point (0.25, 0.25), Gaussian smearing of 0.02 eV and a dipole correction. Each gas is one molecule in a box, at the same cutoff. Structures were converged on r²SCAN+rVV10's own forces, to 0.03 eV/Å unless a doubt says otherwise, by our optimiser, in which a learned potential only chooses the next point. Each energy is then a single point with a search for lower electronic states, magnetic ones included. The values in HSE06-D3(BJ), rev-vdW-DF2 and RPBE are such single points on r²SCAN+rVV10's structures, and not those methods' own minima or saddles. RPBE has no dispersion term, so can put a state that dispersion binds, as it does a large adsorbed molecule, far too high.", "search": "Paths were searched with the potential PET-MAD (PET-MAD-S 1.6, learned from r²SCAN without spin), with D3(BJ) added. From 2 choices of reacting atoms it relaxed 112 poses with the bonds half made, tried to climb from 16 of them to saddles, and drove the bonds from 10 other starts, and found 23 paths, repeats included. The choices were of these sorts: AsH₂ goes to the In atom and H to the As atom; AsH₂ goes to the As atom and H to the In atom. 3 of the lowest paths were then tried in DFT. The record gives one that runs downhill from the gas if there is one, and otherwise the lowest, preferring those without side reactions. Each saddle has a negative curvature in DFT, and was followed down on both sides. A lower path, or another reaction altogether, may exist. Any barrier between the gas and the path's start wasn't searched for in DFT.", "zero_point_terms": "They are harmonic, from the vibrations of 10 atoms at and around the reacting bonds, with all the others held. Each is for r²SCAN+rVV10's own states, and needn't suit a method whose value is between others.", "warnings": "The optimiser's points go through the program's interface for dynamics, which can warn of a trajectory's energy whenever the search jumps to an unrelated structure. A real change of electronic state at a given structure shows against its single point, and is then listed as a doubt."}, "known_errors": ["This sort of step missed our check against measurements. Against 3 measured activation energies of hydrides' and HCl's sticking on Si(001) and Ge(001), with zero-point terms added and the lowest of our mechanisms for each, r²SCAN+rVV10 was off by 0.33 eV on average (98% of their mean size), and too low in each. On the same structures the error was 0.26 eV (77%) in HSE06-D3(BJ), 0.21 eV (62%) in rev-vdW-DF2, 0.19 eV (57%) in RPBE. An apparent activation energy of sticking is only a rough measure of the saddle's energy from the gas.", "In 94 random steps of this kind, a second search with two to four times the tries found a path more than 0.1 eV lower, or one with no barrier, in 6, where barriers averaged 1.0 eV. Six slower ones hadn't ended, and neither search can find a mechanism that wasn't among its routes.", "On our structures, mostly of non-metals, VASP's single points repeated 133 of r²SCAN+rVV10's barriers to 0.008 eV on average (1% of their mean size), and 159 reaction energies to 0.012 eV (1%). A finer k-mesh moved such values by under 0.01 eV on average (under 1%), and by 0.17 eV at most.", "Energies are electronic ones, extrapolated to no smearing, with no zero-point, thermal or entropy terms and no spin–orbit coupling. They hold for this slab and coverage, and the slab's size wasn't varied for this case."], "reacting_bonds": {"site_and_mechanism": "AsH₂ goes to the In atom and H to the As atom", "bonds_to_form": ["As125–In14", "H126–As4"], "bonds_to_break": ["As125–H126"]}, "outcome": "One saddle was found on the path.", "values": [{"quantity": "barrier", "definition": "The energy of the saddle less that of the path's start.", "eV": {"r²SCAN+rVV10": 1.01, "HSE06-D3(BJ)": 1.09, "rev-vdW-DF2": 0.99, "RPBE": 0.91}, "agreement": "The slab's 3 methods with dispersion span 0.10 eV, or 10% of r²SCAN+rVV10's value.", "zero_point_term_to_add_eV": {"r²SCAN+rVV10": -0.09}}, {"quantity": "saddle's energy from the gas", "definition": "The energy of the saddle less that of the reactants apart. It's negative where the saddle lies below the gas's level.", "eV": {"r²SCAN+rVV10": 0.44, "HSE06-D3(BJ)": 0.35, "rev-vdW-DF2": 0.55, "RPBE": 0.93}, "agreement": "The slab's 3 methods with dispersion agree on the sign, and span 0.20 eV, or 45% of r²SCAN+rVV10's value. RPBE, without dispersion, has the same sign as r²SCAN+rVV10.", "zero_point_term_to_add_eV": {"r²SCAN+rVV10": -0.05}}, {"quantity": "reverse barrier", "definition": "The energy of the saddle less that of the path's end.", "eV": {"r²SCAN+rVV10": 1.29, "HSE06-D3(BJ)": 1.4, "rev-vdW-DF2": 1.21, "RPBE": 1.17}, "agreement": "The slab's 3 methods with dispersion span 0.19 eV, or 15% of r²SCAN+rVV10's value.", "zero_point_term_to_add_eV": {"r²SCAN+rVV10": -0.08}}, {"quantity": "adsorption energy", "definition": "The energy of the path's start less that of the reactants apart. It's negative where the gas binds, before it reacts. Only places near the reacting sites were searched.", "eV": {"r²SCAN+rVV10": -0.57, "HSE06-D3(BJ)": -0.75, "rev-vdW-DF2": -0.44, "RPBE": 0.02}, "agreement": "The slab's 3 methods with dispersion agree on the sign, and span 0.31 eV, or 54% of r²SCAN+rVV10's value.", "zero_point_term_to_add_eV": {"r²SCAN+rVV10": 0.05}}, {"quantity": "reaction energy", "definition": "The energy of the path's end less that of the reactants apart. It's negative where the step releases energy. The product is the minimum in which this path ends, and may not be the lowest.", "eV": {"r²SCAN+rVV10": -0.85, "HSE06-D3(BJ)": -1.05, "rev-vdW-DF2": -0.66, "RPBE": -0.24}, "agreement": "The slab's 3 methods with dispersion agree on the sign, and span 0.39 eV, or 46% of r²SCAN+rVV10's value. RPBE, without dispersion, has the same sign as r²SCAN+rVV10.", "zero_point_term_to_add_eV": {"r²SCAN+rVV10": 0.03}}], "rate_constants": {"about": "log₁₀ of rates in s⁻¹ over one saddle at one site, by harmonic transition-state theory. Each takes its method's energies, and r²SCAN+rVV10's quantum vibrations of the atoms that the zero-point terms cover, with those under 50 cm⁻¹ raised to that. The spread is that of the methods with dispersion. It isn't the whole error, since tunnelling, other paths, anharmonic motion and the other atoms' entropy are left out. None is given where a barrier is too low for the theory, or from a molecule that the method binds by under 3kT. They haven't been checked against measurements, and aren't rates of growth or etching.", "tables": [{"of": "From the gas over the saddle. It's for a free site and an ideal gas at 1 Torr, and holds while adsorbed molecules mostly desorb again. None is given where they would mostly fill the site.", "rates": [{"celsius": 400, "log10_per_second": {"r²SCAN+rVV10": -0.9, "HSE06-D3(BJ)": -0.2, "rev-vdW-DF2": -1.7, "RPBE": -4.5}, "spread_in_decades": 1.5}, {"celsius": 550, "log10_per_second": {"r²SCAN+rVV10": -0.2, "HSE06-D3(BJ)": 0.4, "rev-vdW-DF2": -0.9, "RPBE": -3.2}, "spread_in_decades": 1.3}, {"celsius": 700, "log10_per_second": {"r²SCAN+rVV10": 0.3, "HSE06-D3(BJ)": 0.8, "rev-vdW-DF2": -0.3, "RPBE": -2.2}, "spread_in_decades": 1.1}]}, {"of": "From the path's start over the saddle. The molecule can desorb instead, so this doesn't rank gases by how readily they react.", "rates": [{"celsius": 400, "log10_per_second": {"r²SCAN+rVV10": 5.1, "HSE06-D3(BJ)": 4.5, "rev-vdW-DF2": 5.3, "RPBE": null}, "spread_in_decades": 0.8}, {"celsius": 550, "log10_per_second": {"r²SCAN+rVV10": 6.4, "HSE06-D3(BJ)": 5.9, "rev-vdW-DF2": 6.5, "RPBE": null}, "spread_in_decades": 0.6}, {"celsius": 700, "log10_per_second": {"r²SCAN+rVV10": 7.2, "HSE06-D3(BJ)": 6.8, "rev-vdW-DF2": 7.4, "RPBE": null}, "spread_in_decades": 0.6}]}, {"of": "Backwards from the path's end over the saddle.", "rates": [{"celsius": 400, "log10_per_second": {"r²SCAN+rVV10": 3.6, "HSE06-D3(BJ)": 2.8, "rev-vdW-DF2": 4.2, "RPBE": 4.5}, "spread_in_decades": 1.4}, {"celsius": 550, "log10_per_second": {"r²SCAN+rVV10": 5.3, "HSE06-D3(BJ)": 4.6, "rev-vdW-DF2": 5.8, "RPBE": 6.0}, "spread_in_decades": 1.2}, {"celsius": 700, "log10_per_second": {"r²SCAN+rVV10": 6.4, "HSE06-D3(BJ)": 5.9, "rev-vdW-DF2": 6.9, "RPBE": 7.1}, "spread_in_decades": 1.0}]}]}, "states": {"about": "All of these are r²SCAN+rVV10's, unless a key names another method. An atom's number is its place in the cell, and a bonded neighbour is any atom within about 1.3 times the sum of the covalent radii, which at a saddle can be a mere contact. Energies count from the surface before the step, with any arriving gas far away. An imaginary wavenumber is from DFT's curvature along a direction that the optimiser's model gave, so its size is a lower limit. Stiff vibrations are the harmonic ones above 1300 cm⁻¹, of the atoms around the reacting bonds alone. Bader's charges are left out where their basins were doubtful, and on a slab with covalent bonds between like atoms, where their signs can mislead. Löwdin's are on another scale, and are too positive by the electrons that their orbitals miss, as their mean shows. A slab's gap and edges are those of the whole thin slab at its k-points, surface states and underside included, so they aren't the material's own. Those points omit Γ, so they can overstate even the slab's gap, and serve only to compare states. Where a molecule has no bound empty level, its LUMO is a state of its box. The dipole is the whole cell's, and is positive where its positive end is on top.", "in_order": [{"state": "the surface before the step", "is": "a minimum", "bonded_neighbours_Å": {"As4": "As6 2.48, In14 2.59, In13 2.71", "In14": "As4 2.59, As31 2.61, As27 2.65"}, "loewdin_charges_e": {"As4": -0.12, "In14": 0.36, "mean of all atoms": 0.03}, "gap_eV": {"r²SCAN+rVV10": 1.1, "HSE06-D3(BJ)": 1.47}, "band_edges_from_the_vacuum_eV": {"r²SCAN+rVV10": {"highest_filled": -5.26, "lowest_empty": -4.15}, "HSE06-D3(BJ)": {"highest_filled": -5.45, "lowest_empty": -3.98}}, "dipole_e_Å": -0.65}, {"state": "the arriving gas", "is": "a molecule of AsH₃", "lengths_Å": {"As125–H126": 1.52}, "stiff_vibrations_per_cm": [2189, 2204, 2204], "bonded_neighbours_Å": {"As125": "H128 1.52, H127 1.52, H126 1.52", "H126": "As125 1.52"}, "loewdin_charges_e": {"As125": 0.09, "H126": 0.03, "mean of all atoms": 0.04}, "homo_lumo_gap_eV": {"r²SCAN+rVV10": 6.79, "HSE06-D3(BJ)": 6.85}}, {"state": "the path's start", "is": "a minimum", "energy_eV": -0.57, "lengths_Å": {"As125–In14": 2.94, "H126–As4": 5.27, "As125–H126": 1.51}, "stiff_vibrations_per_cm": [2213, 2239, 2244], "bonded_neighbours_Å": {"As4": "As6 2.49, In14 2.61, In13 2.70", "In14": "As4 2.61, As31 2.62, As27 2.67, As125 2.94", "As125": "H127 1.51, H126 1.51, H128 1.51, In14 2.94", "H126": "As125 1.51"}, "loewdin_charges_e": {"As4": -0.14, "In14": 0.27, "As125": 0.26, "H126": 0.05, "mean of all atoms": 0.03}, "gap_eV": {"r²SCAN+rVV10": 1.12, "HSE06-D3(BJ)": 1.49}, "dipole_e_Å": -0.46}, {"state": "the saddle", "is": "a saddle", "energy_eV": 0.44, "lengths_Å": {"As125–In14": 2.71, "H126–As4": 1.85, "As125–H126": 1.79}, "angles_deg": {"H126–As125–In14": 78, "As125–H126–As4": 127}, "imaginary_wavenumber_per_cm": 808, "stiff_vibrations_per_cm": [2088, 2230], "bonded_neighbours_Å": {"As4": "H126 1.85, As6 2.47, In14 2.68, In13 2.73", "In14": "As31 2.61, As27 2.66, As4 2.68, As125 2.71", "As125": "H127 1.51, H128 1.53, H126 1.79, In14 2.71", "H126": "As125 1.79, As4 1.85"}, "loewdin_charges_e": {"As4": -0.11, "In14": 0.27, "As125": 0.05, "H126": 0.07, "mean of all atoms": 0.03}, "gap_eV": {"r²SCAN+rVV10": 1.13, "HSE06-D3(BJ)": 1.49}, "dipole_e_Å": -0.52}, {"state": "the path's end", "is": "a minimum", "energy_eV": -0.85, "lengths_Å": {"As125–In14": 2.62, "H126–As4": 1.51, "As125–H126": 4.73}, "stiff_vibrations_per_cm": [2136, 2157, 2184], "bonded_neighbours_Å": {"As4": "H126 1.51, As6 2.48, In14 2.71, In13 2.72", "In14": "As125 2.62, As31 2.65, As27 2.69, As4 2.71", "As125": "H127 1.52, H128 1.53, In14 2.62", "H126": "As4 1.51"}, "loewdin_charges_e": {"As4": 0.05, "In14": 0.3, "As125": -0.05, "H126": 0.05, "mean of all atoms": 0.03}, "gap_eV": {"r²SCAN+rVV10": 1.13, "HSE06-D3(BJ)": 1.5}, "dipole_e_Å": -0.5}]}, "structures": {"about": "Positions in Å of the reacting groups and the atoms that hold them, with the vacuum along +z. The slab is periodic in its plane, so two bonded atoms may be printed a cell apart. The minima and saddles are r²SCAN+rVV10's.", "the path's start": "As4 8.68 7.33 16.25; As6 8.67 9.82 16.26; In13 6.59 6.69 14.67; In14 10.37 6.62 14.40; As27 10.87 4.28 13.20; As31 10.93 8.60 12.78; As125 13.11 6.60 15.48; H126 13.61 5.49 16.38; H127 13.78 7.74 16.20; H128 14.17 6.43 14.42", "the saddle": "As4 8.59 7.42 16.08; As6 8.65 9.88 16.25; In13 6.42 6.65 14.61; In14 10.53 6.62 14.42; As27 10.87 4.28 13.20; As31 10.97 8.61 12.80; As125 11.68 6.76 16.87; H126 9.94 6.95 17.25; H127 11.94 8.24 16.89; H128 12.98 6.35 17.55", "the path's end": "As4 8.70 7.44 15.77; As6 8.68 9.88 16.22; In13 6.40 6.65 14.54; In14 10.99 6.59 14.59; As27 10.87 4.29 13.21; As31 10.94 8.55 12.81; As125 13.21 6.51 15.99; H126 8.67 7.01 17.22; H127 13.22 8.03 16.07; H128 13.97 6.55 14.67"}, "run_times": ["relaxations with the learned potential PET-MAD and D3(BJ) (124 atoms): 26 s on 8 vCPUs (AMD EPYC).", "search for the step's paths with the learned potential PET-MAD and D3(BJ) (128 atoms): 3,544 s on 16 vCPUs (AMD EPYC).", "r²SCAN+rVV10 relaxation in our DFT code, with the learned potential PET-MAD choosing the steps, 4 runs (124 to 128 atoms): 160 to 357 s each on 16 vCPUs (AMD EPYC, Intel Xeon).", "r²SCAN+rVV10 single point in our DFT code, with a search for lower electronic states, 7 runs (124 to 128 atoms): 246 to 627 s each on 16 vCPUs (AMD EPYC, AMD EPYC 9755, Intel Xeon).", "r²SCAN+rVV10 relaxation of a molecule in our DFT code, with the learned potential PET-MAD choosing the steps (4 atoms): 14 s on 8 vCPUs (AMD EPYC).", "r²SCAN+rVV10 single point of a molecule in our DFT code, with a search for lower electronic states (4 atoms): 15 s on 8 vCPUs (AMD EPYC).", "r²SCAN+rVV10 search for saddles and their ends in our DFT code, with the learned potential PET-MAD choosing the steps (128 atoms): 3,702 s on 16 vCPUs (Intel Xeon).", "rev-vdW-DF2 single point of a molecule in our DFT code, with a search for lower electronic states (4 atoms): 11 s on 8 vCPUs (AMD EPYC).", "RPBE single point of a molecule in our DFT code, with a search for lower electronic states (4 atoms): 7 s on 8 vCPUs (AMD EPYC).", "HSE06-D3(BJ) single point of a molecule in our DFT code, with a search for lower electronic states (4 atoms): 12 s on 8 vCPUs (AMD EPYC).", "rev-vdW-DF2 single point in our DFT code, with a search for lower electronic states (124 atoms): 229 s on 16 vCPUs (AMD EPYC).", "RPBE single point in our DFT code, with a search for lower electronic states (124 atoms): 192 s on 16 vCPUs (AMD EPYC).", "HSE06-D3(BJ) single point in our DFT code, with a search for lower electronic states (124 atoms): 43 s on one H200.", "rev-vdW-DF2 single points on 3 structures in our DFT code, with a search for lower electronic states (128 atoms): 868 s on 16 vCPUs (Intel Xeon).", "RPBE single points on 3 structures in our DFT code, with a search for lower electronic states (128 atoms): 571 s on 16 vCPUs (Intel Xeon).", "HSE06-D3(BJ) single points on 3 structures in our DFT code, with a search for lower electronic states (128 atoms): 124 s on one H100.", "r²SCAN+rVV10 force constants by finite differences in our DFT code, 4 runs (124 to 128 atoms): 985 to 4,931 s each on 16 vCPUs (AMD EPYC, Intel Xeon).", "r²SCAN+rVV10 force constants by finite differences in our DFT code (4 atoms): 38 s on 8 vCPUs (AMD EPYC)."]}